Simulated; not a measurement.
{"material": "amorphous Hf₆₈Nb₂₁Bi₁₁ oxide", "family": "optical oxide films and glasses", "design": {"base": "Hf", "second": "Nb", "second_percent": 21, "third": "Bi", "third_percent": 11, "fourth": null, "fourth_percent": 0}, "nominal_atomic_percent": {"Bi": 3.61, "Hf": 22.3, "Nb": 6.89, "O": 67.21}, "method": "One cell of this glass, which learned potentials quenched from the melt and DFT then relaxed. One cell's values scatter about the glass's. Springs kept the hot anions from pairing. So fast a quench leaves more disorder than a real glass has, and the composition may really crystallise or unmix. VASP then calculated the cells in r²SCAN+rVV10 at one k-point, without spin. A cell counts as relaxed if no force is over 0.15 eV/Å. A learned potential proposes how the ions follow a strain or a field, and directions in which it slides are pinned. That can leave one cell's modulus a fifth too high. The moduli are Voigt's averages, an upper bound. Neighbours are counted within 1.32 times the cation's usual distance to its three nearest anions, and their means are over the cations. The mean bond length averages each kind of bond's median. The formation energy is from the elements' crystals and molecules, whose runs had their own cutoff and k-meshes, with no correction. The electrons' responses are plain r²SCAN's. The spectrum is of independent electrons on a finer mesh, with the empty bands raised by HSE06's shift. Tauc's line is fitted where α is 30,000 to 200,000 per cm, and no gap is given where it ends well below the cells' lowest transitions. The index is at 633 nm, from ε∞ in a finite field, with that spectrum's dispersion.", "check_against_measurements": {"summary": "Against measurements on dense films and bulk glasses of oxides and oxynitrides, this method's mean error, and its root-mean-square error in a change, were: density 1% low and 5% (45 cases); Young's modulus 18% low and 21% (29 cases); index 1% high and 3% (34 cases); dielectric constant κ 3% low and 37% (76 cases); Tauc gap 13% low and 23% (31 cases, and 1 with no value). Over amorphous materials of all sorts, they were 1% high and 2% for 50 bond lengths, and 1% high and 13% for 53 coordination numbers. No formation energy or thermal conductivity was compared.", "properties": {"density": {"bar": "met", "least_change_taken_as_resolved": "12%"}, "Young's modulus": {"bar": "missed, with an error in a change of 21% (23% among films), against a bar of 11% and 64% for predicting no change", "least_change_taken_as_resolved": "26%"}, "refractive index": {"bar": "missed, with an error in a change of 4.1% among films, against a bar of 3.5% and 19% for predicting no change", "least_change_taken_as_resolved": "7%"}, "dielectric constant κ": {"bar": "missed, with an error in a change of 37% (45% among films), against a bar of 15% and 90% for predicting no change", "least_change_taken_as_resolved": "57%"}, "Tauc gap": {"bar": "missed, with an error in a change of 23%, against a bar of 9% and 39% for predicting no change", "least_change_taken_as_resolved": "26%"}, "mean bond length": {"bar": "missed, with an error in a change of 2.7% among films, against a bar of 2% and 22% for predicting no change", "least_change_taken_as_resolved": "4%"}, "mean coordination number": {"bar": "missed, with an error in a change of 13% (15% among films), against a bar of 10% and 69% for predicting no change", "least_change_taken_as_resolved": "17%"}}}, "atoms_in_the_cell": {"Bi": 4, "Hf": 22, "Nb": 6, "O": 65}, "density_g_per_cm3": 8.168, "youngs_modulus_gpa": 126.784, "mean_coordination": 6.062, "mean_bond_length_angstrom": 2.106, "formation_energy_ev_per_atom": -3.302, "static_dielectric_constant": 17.956, "refractive_index": 2.147, "tauc_gap_ev": 4.219, "bulk_modulus_gpa": 101.435, "shear_modulus_gpa": 49.077, "electronic_dielectric_constant": 4.432, "hse06_gap_between_levels_at_gamma_ev": 4.041, "failures": [], "structure_from_the_learned_potential": {"cubic_cell_side_angstrom": 10.912, "positions_angstrom": {"Bi": [[7.915, 5.975, 4.304], [1.498, 2.616, 5.747], [3.667, 5.358, 4.837], [0.24, 3.295, 10.25]], "Hf": [[8.992, 3.151, 2.38], [6.748, 9.331, 8.771], [9.255, 0.629, 8.262], [2.166, 10.734, 0.71], [7.064, 7.816, 1.052], [5.125, 3.199, 7.416], [3.87, 8.275, 6.945], [8.567, 2.057, 5.459], [0.01, 0.47, 3.122], [4.791, 8.339, 3.701], [1.685, 7.318, 10.277], [0.396, 6.705, 5.41], [10.161, 8.325, 1.981], [6.119, 10.822, 5.876], [7.781, 9.868, 3.33], [5.398, 10.9, 1.08], [2.895, 0.388, 8.729], [5.483, 2.695, 4.068], [2.255, 5.384, 7.873], [6.076, 2.978, 0.027], [3.162, 0.319, 3.873], [4.185, 5.627, 1.699]], "Nb": [[0.613, 5.421, 2.436], [9.06, 6.665, 9.511], [9.306, 4.639, 7.236], [4.913, 6.332, 9.605], [0.63, 10.303, 6.659], [8.424, 0.477, 0.362]], "O": [[0.343, 5.066, 6.994], [10.028, 2.162, 4.016], [5.455, 7.659, 8.306], [3.016, 7.201, 8.609], [5.361, 4.143, 5.566], [1.916, 9.233, 10.32], [4.382, 5.055, 8.295], [9.221, 2.648, 7.434], [3.976, 0.02, 10.505], [6.043, 9.242, 2.284], [4.207, 1.556, 7.938], [2.906, 3.783, 6.857], [8.443, 4.099, 5.626], [9.982, 0.563, 6.262], [8.23, 8.045, 8.583], [8.277, 7.769, 2.924], [1.305, 0.219, 4.804], [3.691, 9.502, 4.959], [4.814, 7.155, 5.441], [6.654, 6.551, 10.354], [3.725, 6.96, 0.096], [8.014, 5.648, 7.992], [7.442, 2.876, 3.674], [1.678, 1.143, 10.188], [3.436, 6.965, 3.131], [6.282, 3.232, 8.971], [1.538, 1.234, 7.353], [5.148, 9.855, 7.396], [9.815, 9.773, 3.57], [5.196, 0.632, 4.121], [8.977, 7.105, 0.467], [4.916, 4.671, 0.045], [5.863, 6.717, 2.231], [9.359, 5.054, 3.043], [3.671, 10.147, 2.17], [10.789, 7.252, 9.243], [6.18, 9.229, 10.7], [9.771, 1.308, 1.62], [1.83, 1.055, 2.41], [2.441, 9.726, 7.434], [1.654, 5.173, 9.719], [1.093, 5.034, 4.24], [0.508, 9.881, 1.634], [6.499, 9.1, 4.789], [8.477, 10.289, 9.723], [7.791, 3.356, 0.846], [2.291, 6.776, 6.284], [7.504, 10.815, 7.473], [4.735, 4.28, 3.056], [9.453, 1.669, 10.013], [8.611, 9.54, 1.227], [0.324, 8.647, 5.93], [7.838, 0.325, 4.78], [7.291, 0.507, 2.018], [2.244, 4.931, 1.785], [3.329, 2.215, 4.649], [5.068, 1.95, 1.543], [10.724, 3.947, 1.357], [0.086, 7.174, 3.467], [9.757, 4.721, 9.337], [0.641, 6.952, 1.096], [6.383, 1.994, 6.079], [9.391, 6.376, 5.818], [10.764, 10.238, 8.335], [6.675, 0.99, 10.559]]}}, "structure_relaxed_by_dft": {"cubic_cell_side_angstrom": 10.894, "positions_angstrom": {"Bi": [[7.872, 5.953, 4.32], [1.485, 2.602, 5.724], [3.677, 5.338, 4.816], [0.276, 3.284, 10.225]], "Hf": [[8.983, 3.143, 2.367], [6.732, 9.323, 8.753], [9.233, 0.636, 8.248], [2.173, 10.723, 0.719], [7.062, 7.814, 1.057], [5.108, 3.188, 7.373], [3.863, 8.254, 6.913], [8.539, 2.055, 5.448], [0.015, 0.474, 3.116], [4.783, 8.319, 3.662], [1.677, 7.326, 10.25], [0.388, 6.677, 5.411], [10.161, 8.308, 1.985], [6.092, 10.798, 5.863], [7.78, 9.846, 3.346], [5.396, 10.883, 1.105], [2.888, 0.373, 8.719], [5.476, 2.673, 4.001], [2.257, 5.367, 7.855], [6.064, 2.978, 0.018], [3.166, 0.301, 3.873], [4.145, 5.634, 1.691]], "Nb": [[0.604, 5.405, 2.441], [9.039, 6.656, 9.505], [9.277, 4.637, 7.234], [4.905, 6.328, 9.583], [0.62, 10.278, 6.65], [8.418, 0.472, 0.364]], "O": [[0.349, 5.048, 6.994], [10.017, 2.159, 4.006], [5.448, 7.65, 8.287], [3.005, 7.186, 8.592], [5.378, 4.145, 5.527], [1.933, 9.248, 10.271], [4.39, 5.061, 8.258], [9.191, 2.646, 7.421], [3.985, 0.051, 10.509], [6.053, 9.243, 2.286], [4.209, 1.534, 7.917], [2.915, 3.746, 6.866], [8.416, 4.1, 5.614], [9.962, 0.569, 6.252], [8.212, 8.036, 8.566], [8.268, 7.756, 2.931], [1.306, 0.233, 4.814], [3.696, 9.488, 4.972], [4.819, 7.135, 5.411], [6.648, 6.55, 10.348], [3.716, 6.965, 0.093], [7.969, 5.631, 7.983], [7.443, 2.863, 3.666], [1.692, 1.171, 10.196], [3.383, 6.974, 3.118], [6.259, 3.221, 8.942], [1.525, 1.233, 7.373], [5.12, 9.845, 7.399], [9.814, 9.761, 3.566], [5.201, 0.602, 4.073], [8.972, 7.091, 0.48], [4.904, 4.674, 0.044], [5.817, 6.75, 2.252], [9.342, 5.045, 3.035], [3.669, 10.094, 2.18], [10.771, 7.256, 9.233], [6.175, 9.226, 10.692], [9.771, 1.309, 1.608], [1.841, 1.052, 2.416], [2.433, 9.7, 7.411], [1.669, 5.166, 9.718], [1.05, 4.996, 4.249], [0.513, 9.866, 1.63], [6.48, 9.074, 4.789], [8.457, 10.275, 9.703], [7.766, 3.377, 0.842], [2.298, 6.754, 6.264], [7.48, 10.803, 7.458], [4.759, 4.294, 3.026], [9.442, 1.678, 9.997], [8.598, 9.514, 1.226], [0.317, 8.622, 5.914], [7.821, 0.316, 4.786], [7.307, 0.516, 2.021], [2.24, 4.881, 1.8], [3.346, 2.201, 4.637], [5.085, 1.963, 1.596], [10.708, 3.931, 1.348], [0.088, 7.151, 3.47], [9.737, 4.733, 9.327], [0.664, 6.947, 1.102], [6.348, 1.981, 6.037], [9.368, 6.372, 5.833], [10.747, 10.225, 8.332], [6.66, 0.996, 10.556]]}}, "run_times": ["melt and quench on the learned potential PET-MAD-S 1.6 (with VASP's single points, to correct its pressure), 6 runs (97 to 103 atoms): 9,303 to 10,009 s each on 4 vCPUs (AMD EPYC).", "r²SCAN+rVV10 relaxation in VASP, 6 runs (97 to 103 atoms): 473 to 1,132 s each on 16 vCPUs (AMD EPYC, Intel Xeon).", "r²SCAN response to a field in VASP, 4 runs (97 to 103 atoms): 2,060 to 2,469 s each on 16 vCPUs (AMD EPYC, Intel Xeon).", "r²SCAN response to a field in VASP (again, by damped steps, as the Born charges had missed their sum rule), 3 runs (97 to 103 atoms): 3,514 to 6,126 s each on 16 vCPUs (AMD EPYC).", "r²SCAN+rVV10 force constants in VASP, 4 runs (97 to 103 atoms): 522 to 1,095 s each on 16 vCPUs (AMD EPYC, Intel Xeon).", "r²SCAN+rVV10 elastic constants in VASP, 6 runs (97 to 103 atoms): 958 to 2,336 s each on 16 vCPUs (AMD EPYC, Intel Xeon).", "HSE06 levels in VASP, 4 runs (97 to 103 atoms): 297 to 421 s each on 16 vCPUs (AMD EPYC).", "r²SCAN optical spectrum in VASP, 4 runs (97 to 103 atoms): 865 to 1,770 s each on 16 vCPUs (AMD EPYC, Intel Xeon)."]}